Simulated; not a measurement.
{"formula": "Li3BiO4", "space_group": "P4_2/mnm", "property": "band gap under pressure", "method": {"name": "r²SCAN, from cells of slightly less and more volume with the shape and atoms relaxed, at 0 K", "program": "dft", "known_error": "In our tests of r²SCAN on nine mostly stiff crystals without moments, the gap's dE/d ln V was on average 1.0 eV from the measured one and its dE/dP 7 meV per GPa, though a soft crystal's error per GPa can be many times that."}, "notes": ["The slopes leave out spin–orbit coupling, which can change them.", "The remaining notes are on the crystal's structure and ground state.", "The gap in r²SCAN is typically 20 to 30% too narrow, by our tests."], "structure": {"cell": {"a": 8.711, "c": 4.233}, "sites": [["Li", "4f", 0.131, 0.131, 0], ["Li", "8i", 0.1028, 0.6121, 0], ["Bi", "4f", 0.3661, 0.3661, 0], ["O", "4g", 0.1242, 0.8758, 0], ["O", "4g", 0.3878, 0.6122, 0], ["O", "8i", 0.1329, 0.379, 0]], "relaxed_in": "r²SCAN", "starting_structure": "a calculated one from the Materials Project"}, "values": {"gap_slope_with_pressure_meV_per_GPa": 35.5, "gap_slope_with_log_volume_eV": -3.15, "least_direct_gap_slope_with_log_volume_eV": -2.65, "hydrostatic_bulk_modulus_GPa": 88.7}, "ground_state": {"method": "r²SCAN", "program": "dft", "energy_above_hull_meV_per_atom": 0, "band_gap_eV": 1.8, "band_gap_with_spin_orbit_eV": 1.83, "magnetic_order": "none"}, "notes_on_the_results": {"notes": ["With 2% less and more volume (steps of 0.02 in ln V), and the shape and atoms relaxed, the pressure changes by +1.86 and −1.69 GPa, which is a bulk modulus of 88.7 GPa. Each 1% of volume changes a by 0.41% and c by 0.17%.", "The r²SCAN gap changes by +63 meV when squeezed and by −63 meV when stretched, so dE/d ln V is −3.15 eV and dE/dP is 35.5 meV per GPa.", "The least direct gap changes by +54 meV when squeezed and by −52 meV when stretched, so its dE/d ln V is −2.65 eV and its dE/dP is 29.9 meV per GPa."]}, "run_times": {"this_property": ["r²SCAN relaxation in a fixed cell, 5 runs (32 atoms, 108 k-points): from 8 s (2 steps) to 21 s (5 steps) on 16 vCPUs (AMD EPYC), summing to 76 s.", "r²SCAN single point with band energies, 3 runs (32 atoms, 32 k-points, bands at 35 k-points): 8 to 10 s each on 16 vCPUs (AMD EPYC), summing to 26 s.", "Together these used 27 vCPU-minutes."]}}